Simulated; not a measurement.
{"formula": "TlIrCl6", "space_group": "R-3m", "property": "magnetic ground state among collinear orders", "method": {"name": "r²SCAN+rVV10", "program": "dft", "known_error": "On insulators without a U in our tests, it told rightly whether a magnet has a net moment or is an antiferromagnet in 124 of 135, missed measured ordered moments by 0.4 μB on average, and gave an order to 9 of 22 that really have none. Its competing phases and elements may have used any of our builds. Put on one zero, their energies agreed within 0.13 meV per atom in nine of ten, but about one magnetic run in fifty ended in another state."}, "notes": ["The values leave out spin–orbit coupling."], "caution": "Some of these results are doubtful; see the notes after them.", "values": {"magnetic_order": "none", "kind_of_order_is_decided_in_this_method": true, "net_moment_μB_per_formula_unit": 0.0}, "structure": {"cell": {"a": 11.065, "c": 6.778}, "sites": [["Tl", "3a", 0, 0, 0], ["Ir", "3b", 0, 0, 0.5], ["Cl", "18h", 0.096, 0.904, 0.7113]], "relaxed_in": "r²SCAN+rVV10", "starting_structure": "a calculated one, made by putting other elements into a structure from the Materials Project or the Crystallography Open Database and relaxing it with the learned potential PET-OMat"}, "ground_state": {"method": "r²SCAN+rVV10", "program": "dft", "energy_above_hull_meV_per_atom": 113}, "notes_on_the_results": {"notes": ["The crystal lies 113 meV per atom above another structure of this formula, one built by analogy with a form of InIrCl₆, in space group C2.", "No moments survive from a start with parallel spins.", "In our tests on compounds of Rh, Ir, Pd, Pt or Au with oxygen or a halogen, so narrow a gap in r²SCAN+rVV10 was typically 45 to 65% narrower than HSE06's, which may itself be too wide."]}}